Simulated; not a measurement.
{"formula": "Ag4MgF7", "space_group": "C2/m", "property": "magnetocrystalline anisotropy and orbital moments", "method": {"name": "r²SCAN with spin–orbit coupling, by second variation with a local stand-in for r²SCAN's exchange–correlation kernel in the spins' response", "program": "dft", "known_error": "On 20 ferromagnetic metals in our tests, given their measured structures and orders, it had the measured easy direction for 15 and the anisotropy constant within a factor of two for 10, but another order can reverse its sign."}, "notes": ["These values belong to the calculated collinear order, which may well not be the real one, and another order would have others.", "The finest k-mesh has 2,304 points, with 95 empty bands and a smearing of 0.1 eV.", "An element's sites are numbered as they come in the structure.", "The remaining notes are on the crystal's structure and ground state.", "Without a U, r²SCAN can turn an insulating oxide or halide with moments into a metal.", "r²SCAN can give a metal moments that are too large, or that the real one lacks, and can choose the wrong order."], "caution": "The crystal's structure or ground state is in some doubt; see the notes after the results.", "structure": {"cell": {"a": 15.988, "b": 3.761, "c": 5.452, "beta": 104.96}, "sites": [["Ag", "4i", 0.3119, 0, 0.8369], ["Ag", "4i", 0.4111, 0, 0.4024], ["Mg", "2a", 0, 0, 0], ["F", "2b", 0, 0.5, 0], ["F", "4i", 0.0692, 0, 0.3565], ["F", "4i", 0.1136, 0, -0.0967], ["F", "4i", 0.2627, 0, 0.2958]], "relaxed_in": "r²SCAN", "starting_structure": "a calculated one from the Alexandria database"}, "values": {"anisotropy_constant_MJ_per_m3": null}, "ground_state": {"method": "r²SCAN", "program": "dft", "energy_above_hull_meV_per_atom": 46, "magnetic_order": "ferromagnetic", "kind_of_order_is_decided_in_this_method": false}, "notes_on_the_results": {"notes": ["None of the figures below is given as a value, since it is an oxide or a halide that comes out as a metal, which is often false and then spoils the anisotropy.", "Spin–orbit coupling is added to the collinear state by second variation. In r²SCAN the spin moments within atomic spheres are Ag1 0.17, Ag2 0.14, F3 0.06, F4 0.08 μB. The net spin moment gives μ₀M = 0.07 T.", "The easiest direction comes out as [0.16 0 1]. Spins along b cost 0.065 meV per magnetic atom more, and along [3 0 −2], the hardest, 0.117. The barrier between the first two is K = 0.263 MJ/m³, to within about 0.094 from the k-points and their smearing.", "Orbital moments within atomic spheres, in second variation, with the spins along [0.16 0 1] and then along b, and positive where parallel to the atom's spin: Ag1 0.053 and 0.024; Ag2 0.040 and 0.032; F4 −0.009 and −0.002 μB.", "The remaining notes are on the crystal's structure and ground state.", "The crystal's relaxation moved far from the starting structure.", "The magnetic order is undecided, since the lowest states are too close to rank with confidence.", "The ground state's Fermi level lies about 0.4 eV below a gap of about 1.2 eV, with 1 hole between them for every 12 atoms."]}, "run_times": {"this_property": ["r²SCAN single point with force-theorem magnetic anisotropy, 2 runs (12 atoms, 288 k-points, spin-polarised): 61 s and 2.1 min (2,304-point k-mesh for the non-self-consistent bands) on 16 vCPUs (AMD EPYC).", "pymatgen, Ewald sums of magnetic dipoles: 1 s on 4 vCPUs (AMD EPYC).", "Together these used 50 vCPU-minutes."]}}